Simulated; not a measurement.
{"material": "Be(0001) on Re-ended ReB₂(0001) (rhenium diboride structure)", "family": "metal films on borides", "design": {"metal": "Be(0001)", "substrate": "ReB2(0001):Re"}, "interface": "Be(0001) on Re-ended ReB₂(0001) (rhenium diboride structure)", "metal_structure": "hcp", "model": "A clean film on a clean face, at 0 K. It is strained to a common cell with at least six of its atoms to a layer, and never to a smaller one or a multiple of that, even where the two lattices match, so it usually meets the face at many different sites. The work of adhesion is the work to part them, or twice the metal's surface energy if that is less. The contact angle follows from it by the Young–Dupré equation.", "method": "r²SCAN+rVV10 with PAW at 450 eV, in the DFT code. The learned potential PET-MAD searched for the face's reconstruction and the film's placing, and DFT relaxed the lowest that it found, with the ceramic's lower half held and the film's outer layers rigid. There is no dipole correction. Each material's crystal and surface energy, and an insulator's band edges, were calculated once beforehand, and aren't among this design's timed runs.", "check_against_measurements": {"summary": "The work of adhesion was compared with published wetting, mostly read at second hand (Samsonov 1973, Passerone 2006 and 2007, and others). Nearly all is of liquid drops, whose works were divided by 0.78, the median ratio of the liquids' measured tensions to the calculated surface energies. On 18 pairs, changes were 1.21 J/m² off, against 1.36 for predicting none. All 18 were calculated to wet fully, though 13 were measured at over 90°, perhaps on oxidised faces. Each value is then twice the metal's surface energy, whatever the substrate. With one disputed pair, Cu on TiB₂, the method is no better than predicting no change. The height is unchecked. Those pairs are all on TiB₂, ZrB₂ and HfB₂, so the other borides are unchecked, as are films of Sb, Bi and compounds.", "properties": {"work of adhesion": {"bar": "missed, with an error in a change of 1.21 J/m² where at most 0.45 was allowed, and 55% of signs right where 80% were needed", "least_change_taken_as_resolved": "1.3 J/m²"}}}, "known_limit": "The work to part is the strained film's, while the metal's surface energy is the unstrained one. The contact angle, the cap on the work of adhesion and any interface energy therefore mix the two, and may be biased where the strain changes the film's area by over 5%, as it does in this cell. The size of that bias wasn't calculated.", "warnings": ["This face's ending names its highest atoms, or an ionic crystal's highest cation, which needn't make up its whole outer plane."], "work_of_adhesion_J_per_m2": 3.99, "work_to_part_J_per_m2": 4.76, "work_to_part_before_sides_relax_J_per_m2": 5.91, "work_to_part_by_PET_MAD_J_per_m2": 4.9, "given_back_as_sides_relax_J_per_m2": {"film": 0.81, "ceramic": 0.34}, "contact_angle_degrees": 0, "metal_surface_energy_J_per_m2": 1.99, "ceramic_surface_energy_mean_of_both_faces_J_per_m2": 4.27, "first_layer_above_highest_ceramic_atom_angstrom": 1.82, "first_layer_to_nearest_ceramic_atom": {"Be–Re": {"least_angstrom": 2.26, "mean_angstrom": 2.34, "film_atoms": 7, "film_atoms_near_the_least": 7, "near_means_within_angstrom": 0.35}, "Be–B": {"least_angstrom": 3.37, "mean_angstrom": 3.61, "film_atoms": 7, "film_atoms_near_the_least": 6, "near_means_within_angstrom": 0.35}}, "in_the_top_angstrom_of_a_cell_of_the_bare_face": "1 Re", "area_angstrom2": 29.1, "film_principal_strains": [-0.0309, -0.0309], "angle_as_laid_between_film_shortest_in_plane_bond_and_face_shortest_repeat_degrees": 19.1, "k_mesh": [5, 5, 1], "crystals": ["ReB₂ is indexed in P63/mmc, with a = 2.897 Å, c = 7.457 Å, as DFT relaxed it. It started from the Crystallography Open Database's entry 2310090, which PET-MAD relaxed first."], "structure_relaxed_by_PET_MAD": {"cell_angstrom": [[-2.897, -5.018, 0.0], [5.794, 0.0, 0.0], [0.0, 0.0, 31.31]], "elements": ["Re", "Re", "Re", "Re", "B", "B", "B", "B", "B", "B", "B", "B", "Re", "Re", "Re", "Re", "B", "B", "B", "B", "B", "B", "B", "B", "Re", "Re", "Re", "Re", "B", "B", "B", "B", "B", "B", "B", "B", "Re", "Re", "Re", "Re", "B", "B", "B", "B", "B", "B", "B", "B", "Be", "Be", "Be", "Be", "Be", "Be", "Be", "Be", "Be", "Be", "Be", "Be", "Be", "Be", "Be", "Be", "Be", "Be", "Be", "Be", "Be", "Be", "Be", "Be", "Be", "Be", "Be", "Be"], "positions_angstrom": [[4.343, -0.858, 18.302], [1.462, -0.835, 18.302], [2.884, -3.341, 18.302], [0.0, -3.349, 18.45], [2.895, -1.678, 16.861], [0.003, -1.687, 16.883], [1.437, -4.186, 16.883], [-1.444, -4.178, 16.884], [4.345, -0.842, 16.127], [1.447, -0.84, 16.127], [2.894, -3.35, 16.127], [-0.002, -3.35, 16.173], [2.897, -1.676, 14.62], [0.001, -1.681, 14.631], [1.444, -4.183, 14.631], [-1.445, -4.181, 14.631], [4.345, -0.839, 13.111], [1.447, -0.838, 13.111], [2.896, -3.348, 13.111], [-0.002, -3.348, 13.113], [2.896, -1.674, 12.395], [-0.002, -1.674, 12.399], [1.447, -4.183, 12.399], [-1.45, -4.183, 12.399], [4.346, -0.836, 10.878], [1.449, -0.836, 10.878], [2.897, -3.346, 10.878], [0.0, -3.346, 10.878], [2.898, -1.673, 9.368], [0.0, -1.673, 9.368], [1.449, -4.182, 9.368], [-1.448, -4.182, 9.368], [4.346, -0.837, 8.676], [1.449, -0.837, 8.676], [2.898, -3.346, 8.676], [0.0, -3.346, 8.676], [2.898, -1.673, 7.167], [0.001, -1.673, 7.167], [1.45, -4.182, 7.167], [-1.448, -4.182, 7.167], [2.898, -0.001, 5.5], [0.001, -0.001, 5.5], [1.45, -2.51, 5.5], [-1.448, -2.51, 5.5], [1.45, -0.837, 5.547], [4.347, -0.837, 5.547], [0.001, -3.346, 5.547], [2.898, -3.346, 5.547], [5.79, -3.353, 20.749], [1.887, -2.416, 20.282], [3.925, -4.245, 20.211], [-0.138, -5.458, 20.282], [1.7, -4.518, 20.202], [3.053, -6.309, 20.204], [4.038, -2.184, 20.281], [4.522, -3.125, 22.266], [6.627, -2.381, 22.27], [2.48, -3.824, 22.167], [4.144, -5.282, 22.168], [0.422, -4.573, 22.267], [2.052, -5.994, 22.165], [2.892, -1.687, 22.211], [5.787, -3.36, 24.025], [2.062, -2.644, 24.025], [3.717, -4.077, 24.025], [-0.422, -5.511, 24.025], [1.648, -4.794, 24.025], [3.304, -6.228, 24.025], [4.131, -1.927, 24.025], [4.545, -3.122, 25.81], [6.615, -2.405, 25.81], [2.476, -3.838, 25.81], [4.131, -5.272, 25.81], [0.406, -4.555, 25.81], [2.062, -5.989, 25.81], [2.89, -1.688, 25.81]]}, "structure_relaxed_by_DFT": {"cell_angstrom": [[-2.897, -5.018, 0.0], [5.794, 0.0, 0.0], [0.0, 0.0, 31.31]], "elements": ["Re", "Re", "Re", "Re", "B", "B", "B", "B", "B", "B", "B", "B", "Re", "Re", "Re", "Re", "B", "B", "B", "B", "B", "B", "B", "B", "Re", "Re", "Re", "Re", "B", "B", "B", "B", "B", "B", "B", "B", "Re", "Re", "Re", "Re", "B", "B", "B", "B", "B", "B", "B", "B", "Be", "Be", "Be", "Be", "Be", "Be", "Be", "Be", "Be", "Be", "Be", "Be", "Be", "Be", "Be", "Be", "Be", "Be", "Be", "Be", "Be", "Be", "Be", "Be", "Be", "Be", "Be", "Be"], "positions_angstrom": [[4.351, -0.858, 18.275], [1.461, -0.823, 18.274], [2.876, -3.343, 18.275], [-0.0, -3.347, 18.475], [2.896, -1.674, 16.838], [0.005, -1.681, 16.847], [1.438, -4.185, 16.847], [-1.446, -4.174, 16.847], [4.347, -0.842, 16.104], [1.451, -0.834, 16.105], [2.892, -3.346, 16.105], [-0.001, -3.347, 16.146], [2.897, -1.674, 14.596], [0.004, -1.682, 14.616], [1.439, -4.182, 14.616], [-1.444, -4.175, 14.616], [4.347, -0.839, 13.106], [1.449, -0.834, 13.106], [2.894, -3.346, 13.106], [-0.0, -3.346, 13.1], [2.897, -1.673, 12.38], [0.001, -1.672, 12.386], [1.448, -4.183, 12.386], [-1.45, -4.182, 12.386], [4.346, -0.836, 10.878], [1.449, -0.836, 10.878], [2.897, -3.346, 10.878], [0.0, -3.346, 10.878], [2.898, -1.673, 9.368], [0.0, -1.673, 9.368], [1.449, -4.182, 9.368], [-1.448, -4.182, 9.368], [4.346, -0.837, 8.676], [1.449, -0.837, 8.676], [2.898, -3.346, 8.676], [0.0, -3.346, 8.676], [2.898, -1.673, 7.167], [0.001, -1.673, 7.167], [1.45, -4.182, 7.167], [-1.448, -4.182, 7.167], [2.898, -0.001, 5.5], [0.001, -0.001, 5.5], [1.45, -2.51, 5.5], [-1.448, -2.51, 5.5], [1.45, -0.837, 5.547], [4.347, -0.837, 5.547], [0.001, -3.346, 5.547], [2.898, -3.346, 5.547], [5.793, -3.348, 20.732], [1.905, -2.457, 20.256], [3.894, -4.211, 20.189], [-0.182, -5.446, 20.256], [1.695, -4.562, 20.19], [3.098, -6.29, 20.189], [4.068, -2.143, 20.254], [4.523, -3.116, 22.278], [6.63, -2.368, 22.279], [2.478, -3.819, 22.168], [4.147, -5.264, 22.167], [0.43, -4.566, 22.278], [2.061, -5.986, 22.167], [2.895, -1.677, 22.216], [5.792, -3.35, 24.065], [2.067, -2.634, 24.065], [3.723, -4.067, 24.065], [-0.416, -5.501, 24.065], [1.653, -4.784, 24.065], [3.309, -6.218, 24.065], [4.137, -1.917, 24.065], [4.551, -3.111, 25.85], [6.62, -2.394, 25.85], [2.481, -3.828, 25.85], [4.137, -5.262, 25.85], [0.412, -4.545, 25.85], [2.067, -5.979, 25.85], [2.895, -1.678, 25.85]]}, "work_of_adhesion_is_capped": "The calculated work to part is larger than the metal's own work of cohesion, so the work of adhesion is the latter. The work to part is the interface's, and a margin of under about 0.1 J/m² doesn't settle which would break first.", "notes_on_the_results": {"warnings": ["The ceramic's top, from which the height is taken, is at its highest Re, and 0.23 Å above the bare face's. Of the atoms in its outer 1 Å, 1 of 4 Re has risen by 0.23 Å. The rest have kept their heights within 0.1 Å."]}, "run_times": ["search of a film's placings with PET-MAD (76 atoms): 70 s on 16 vCPUs (AMD EPYC).", "r²SCAN+rVV10 relaxation of a slab, 5 runs (28 to 76 atoms): 26 to 196 s each on 16 vCPUs (AMD EPYC, Intel Xeon)."]}